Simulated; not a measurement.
{"formula": "HfZrIr2", "space_group": "Cmcm", "property": "orbital make-up of the electronic states", "method": {"name": "r²SCAN, with Löwdin's projections of the states", "program": "our DFT code", "known_error": "In our tests on 61 crystals, our DFT code and VASP agreed within 0.05 eV on a centre and 1 point on a share nine times in ten, but another choice of orbitals often changes a share by 10 to 60% of itself, and typically moves a centre by 0.1 eV, or by 0.3 for an early metal's d and 0.7 for a metal's p."}, "notes": ["Our DFT code projects the states on free atoms' orbitals, made orthogonal by Löwdin's method, and our own script averages over energy, so counts and shares are approximate.", "A shell's centre is the mean energy of the middle 80% of its filled states, over all its element's atoms, and its marks are the means around their 10% and 90% points. Its count includes its share of the bonds, so a formally empty shell has one too.", "Energies are from the Fermi level, and states are counted down to −12 eV, or −17 for Hf 5d and Zr 4d. A shell may have gaps between its marks, so its centre is a mean and needn't be a level. Weight in a distant band can pull a mark far out, and the centre too.", "Densities of states are of both spins, and are converged to about 5%, except beside narrow peaks and in dips. Those at the Fermi level are averaged over about 0.1 eV, so beside a steep edge they take in its tail.", "The rest of the states lies in shells that aren't named, such as most elements' outer s, or in no orbital, as between the atoms. Most metals' empty p shells aren't projected on, so their neighbours' counts and shares take in part of that weight.", "These states are calculated without spin–orbit coupling, which would split Hf 5d and Ir 5d."], "values": {"filled_shells": {"Hf 5d": {"electrons_per_atom": 2.9, "centre_eV": -2.83, "lower_mark_eV": -5.0, "upper_mark_eV": -0.6}, "Zr 4d": {"electrons_per_atom": 3.0, "centre_eV": -3.52, "lower_mark_eV": -5.5, "upper_mark_eV": -0.9}, "Ir 5d": {"electrons_per_atom": 8.0, "centre_eV": -3.23, "lower_mark_eV": -4.8, "upper_mark_eV": -1.6}}, "states_at_the_fermi_level_per_eV_per_atom": 0.31, "mean_states_per_eV_per_atom_in_ranges_from_the_fermi_level": {"−1.5 to 0 eV": 0.53, "−0.3 to 0 eV": 0.42, "0 to 0.3 eV": 0.27, "0 to 1.5 eV": 0.64}, "shares_at_the_fermi_level_percent": {"Ir 5d": 33, "Hf 5d": 21, "Zr 4d": 17, "the rest": 30}, "states_at_the_fermi_level_per_eV_per_atom_of_its_element": {"Hf 5d": 0.26, "Zr 4d": 0.21, "Ir 5d": 0.2}}, "structure": {"cell": {"a": 3.389, "b": 19.729, "c": 4.328}, "sites": [["Hf", "4c", 0, 0.1957, 0.25], ["Zr", "4c", 0, 0.9384, 0.25], ["Ir", "4c", 0, 0.3316, 0.25], ["Ir", "4c", 0, 0.5568, 0.25]], "relaxed_in": "r²SCAN", "starting_structure": "a calculated one from the Open Quantum Materials Database"}, "ground_state": {"method": "r²SCAN", "program": "our DFT code", "energy_above_hull_meV_per_atom": 49, "magnetic_order": "none"}, "notes_on_the_results": {"notes": ["Within 1.5 eV of the Fermi level the density of states, per eV and atom and averaged over about 0.1 eV, is highest (1.07) at +1.35 eV. Within 1.5 eV of the Fermi level it is lowest (0.27) at +0.15 eV.", "The remaining notes are on the crystal's structure and ground state.", "The crystal lies 49 meV per atom above another structure of this formula, one from OQMD in space group Cmcm too but with its atoms arranged differently."]}, "run_times": {"this_property": ["Our DFT code, r²SCAN single point with density of states (8 atoms, 968 k-points, 6,000-point k-mesh for the density of states): 47 s on 16 vCPUs (AMD EPYC)."]}}